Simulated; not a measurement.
{"formula": "NbMnB", "space_group": "Pmma", "property": "electric field gradients and quadrupole couplings", "method": {"name": "r²SCAN", "program": "dft", "known_error": "In our tests on 74 crystals, none a known magnet or with a U, 83 quadrupole couplings lay typically 10% from the measured ones, but small ones can be far off, and in four salts with nearly degenerate d orbitals Fe's Mössbauer splittings were mostly 1.6 to 3 times too large."}, "notes": ["The gradients are for atoms at rest. Vzz is the tensor's principal value of largest size. A coupling is the size of eQVzz/h, for the isotope's tabulated quadrupole moment Q (Stone, IAEA, INDC(NDS)-0833, 2021). A site's number counts its element's sites in the structure's order.", "The gradients are those of the magnetic state, whose order, uneven filling of the orbitals or slight distortion can give a site a gradient or an asymmetry that the structure's symmetry forbids. Where it makes a site's atoms differ, the largest is given. An NQR line leaves out the hyperfine field of that order, which would split it.", "The remaining notes are on the crystal's structure and ground state.", "r²SCAN can give a metal moments that are too large, or that the real one lacks, and can choose the wrong order."], "values": {"sites": {"Nb1": {"Vzz_1e21_V_per_m2": 0.35, "asymmetry": 0.56, "isotope": "93Nb", "quadrupole_coupling_size_MHz": 2.72, "highest_NQR_line_MHz": 0.442}, "Nb2": {"Vzz_1e21_V_per_m2": 3.65, "asymmetry": 0.04, "isotope": "93Nb", "quadrupole_coupling_size_MHz": 28.2, "highest_NQR_line_MHz": 4.7}, "Mn1": {"Vzz_1e21_V_per_m2": 2.08, "asymmetry": 0.67, "isotope": "55Mn", "quadrupole_coupling_size_MHz": 16.6, "highest_NQR_line_MHz": 4.64}, "Mn2": {"Vzz_1e21_V_per_m2": 1.89, "asymmetry": 0.36, "isotope": "55Mn", "quadrupole_coupling_size_MHz": 15.1, "highest_NQR_line_MHz": 4.42}, "B1": {"Vzz_1e21_V_per_m2": -0.22, "asymmetry": 0.15, "Vzz_axis": "along b", "isotope": "11B", "quadrupole_coupling_size_MHz": 0.221, "highest_NQR_line_MHz": 0.111}, "B2": {"Vzz_1e21_V_per_m2": 0.21, "asymmetry": 0.02, "Vzz_axis": "towards a neighbouring B", "isotope": "11B", "quadrupole_coupling_size_MHz": 0.206, "highest_NQR_line_MHz": 0.103}}}, "structure": {"cell": {"a": 10.404, "b": 3.235, "c": 6.136}, "sites": [["Nb", "2e", 0.25, 0, 0.1397], ["Nb", "4i", 0.0477, 0, 0.7674], ["Mn", "2f", 0.25, 0.5, 0.7902], ["Mn", "4j", 0.1259, 0.5, 0.429], ["B", "2e", 0.25, 0, 0.5534], ["B", "4j", 0.0862, 0.5, 0.048]], "relaxed_in": "r²SCAN", "starting_structure": "a calculated one from the Alexandria database"}, "ground_state": {"method": "r²SCAN", "program": "dft", "energy_above_hull_meV_per_atom": 76, "magnetic_order": "ferrimagnetic"}, "notes_on_the_results": {"notes": ["By Löwdin's projections, B1's p orbital along the axis of Vzz holds 0.97 electrons, and the two across it 0.97 each on average; B2's p orbital along the axis of Vzz holds 0.86 electrons, and the two across it 0.93 each on average. These counts move charge from anions to cations, so they compare only between sites with like neighbours, and to about 0.03 electron. In our tests an imbalance of under 0.2 electron followed the gradient poorly.", "At Nb1, Nb2, Mn1 and Mn2, a coarser mesh of k-points may change the gradient by up to a quarter, or by 0.04 × 10²¹ V/m² where it is small.", "The remaining notes are on the crystal's structure and ground state.", "Another structure of this formula, one built by analogy with a form of NbFeB, in space group P-62m, lies 8 meV per atom below the crystal."]}, "run_times": {"this_property": ["r²SCAN single point with electric field gradients, 2 runs (18 atoms, spin-polarised): 55 s (416 k-points) and 94 s (840 k-points) on 16 vCPUs (AMD EPYC).", "r²SCAN single point (18 atoms, 416 k-points, spin-polarised): 63 s on 16 vCPUs (AMD EPYC).", "Together these used 57 vCPU-minutes."]}}